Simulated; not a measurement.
{"formula": "LiSi2N3", "space_group": "Cmc2_1", "property": "point defect", "of": {"defect": "Pr on Li's site"}, "method": {"name": "HSE06 supercell at one k-point, with the atoms held where r²SCAN left them after a search in PBEsol, and corrected for its size, with the 4f electrons of Pr held in the core, as many as Pr³⁺ has", "program": "VASP 6.6.1, with our DFT code for the band gap and the permittivities, and pydefect 0.10.1 for the correction", "known_error": "This sort of defect wasn't checked systematically, but donors' levels deeper than 0.1 eV were 0.3 eV from measured ones on average, and anion vacancies' 0.5 eV; any level at which the 4f shell of Pr gains or loses an electron is missing, and so is any charge that needs one."}, "notes": ["Charges from +2 to −4 were calculated, in a supercell of 96 atoms whose images lie 10.6 Å apart. There, at one mean-value k-point, away from Γ, VASP relaxed 28 defect structures with PBEsol, and then, with r²SCAN, the best at each charge that the defect held. A relaxation stops, often at its first step in the second functional, once it is predicted to gain under 4 meV more in the first or 8 meV in the second, and that gain is counted. One that runs out of steps may have up to 50 meV left. The size correction (after Kumagai and Oba) uses a static permittivity of 7.7 to 9.5 by axis.", "Only the nearest neighbours are listed, so longer bonds may be left out.", "The remaining notes are on the crystal's structure and ground state.", "The gap in r²SCAN is typically 20 to 30% too narrow, by our tests."], "caution": "Some of these results are doubtful; see the notes after them.", "values": {"host_band_gap_eV": 6.51, "stable_charges": [2, 1, 0, -2, -4], "further_charges_may_be_stable": true, "transition_levels": [{"charges": "+2/+1", "above_valence_band_eV": 3.75, "below_conduction_band_eV": 2.76}, {"charges": "+1/0", "above_valence_band_eV": 4.57, "below_conduction_band_eV": 1.94}, {"charges": "0/-2", "above_valence_band_eV": 5.34, "below_conduction_band_eV": 1.17}, {"charges": "-2/-4", "above_valence_band_eV": 6.39, "below_conduction_band_eV": 0.12}]}, "structure": {"cell": {"a": 9.206, "b": 5.286, "c": 4.778}, "sites": [["Li", "4a", 0, 0.159, 0], ["Si", "8b", 0.1658, 0.3366, 0.4875], ["N", "4a", 0, 0.2255, 0.5666], ["N", "8b", 0.1981, 0.3606, 0.126]], "relaxed_in": "r²SCAN", "starting_structure": "a calculated one from the Materials Project"}, "ground_state": {"method": "r²SCAN", "program": "our DFT code", "energy_above_hull_meV_per_atom": 0, "magnetic_order": "none"}, "notes_on_the_results": {"notes": ["VASP then ran HSE06 on seven of the defect's structures and on the perfect cell, with the atoms held. Those are the states that were stable in r²SCAN or might become so, and the hybrid hasn't tested any other charge. The valence-band top is the perfect cell's highest level, moved by r²SCAN's step from its k-point to the true top, and the gap of 6.5 eV is HSE06's by our DFT code.", "As the Fermi level rises through the gap, the defect's charge goes from +2 to +1, then 0, then −2, then −4. (+2/+1) lies 3.75 eV above the valence-band top and 2.76 eV below the conduction-band bottom. (+1/0) lies 4.57 eV above the valence-band top and 1.94 eV below the conduction-band bottom. (0/−2) lies 5.34 eV above the valence-band top and 1.17 eV below the conduction-band bottom. It takes more than one electron at once, but there the charge −1 lies 0.01 eV higher, so near that a negative U isn't shown. (−2/−4) lies 6.39 eV above the valence-band top and 0.12 eV below the conduction-band bottom. It takes more than one electron at once (negative U), and there the charge −3 lies 0.15 eV higher.", "Counting from the valence-band top, the study from r²SCAN's energies, in the same gap, has (+2/+1) at 3.92 eV; (+1/0) at 4.69 eV; (0/−1) at 5.28 eV; (−1/−2) at 5.46 eV.", "At a charge of +2, it has 5 N at 2.26 to 2.56 Å, where Li had 5 N at 2.06 to 2.73 Å. At a charge of +1, with one unpaired electron and 79% of the atoms' spin on one Pr, it has 5 N at 2.28 to 2.55 Å, where Li had 5 N at 2.06 to 2.73 Å. At a charge of 0, it has 5 N at 2.27 to 2.60 Å and 1 Si at 2.76 Å, where Li had 5 N at 2.06 to 2.73 Å and 1 Si at 2.94 Å, and lies 0.4 Å off the site. At a charge of −2, it has 5 N at 2.43 to 2.70 Å and 4 Si at 2.82 Å, where Li had 5 N at 2.06 to 2.73 Å. At a charge of −4, it has 6 N at 2.56 to 2.80 Å, 5 Si at 2.58 to 3.04 Å and 2 Li at 2.71 to 3.05 Å, where Li had 5 N at 2.06 to 2.73 Å, 1 Li at 2.92 Å and 3 Si at 2.94 to 3.08 Å, and lies 0.6 Å off the site, and one N atom has moved 1.6 Å away from the defect's site.", "At a charge of −2, HSE06 leaves a force of 0.9 eV/Å, net of any in the perfect cell, on an atom, so that state might gain up to some tenths of an eV by relaxing.", "Where this defect's charge is −3 or −4, an atom has left its site, or a carrier lies some way off, so the defect has no clear centre. The size correction's point charge is then put at whichever of several places, among the defect's parts, makes the correction largest. One point charge describes so extended a defect only roughly, so those energies and their levels are less sure.", "The 4f electrons of Pr are held in the core, so any band edge, level or trapping that they would bring is left out. That near the conduction-band bottom, and at so high a charge, (−2/−4) may not lie in the gap at all, given the error of the correction for the cell's size.", "In the study in r²SCAN, the last electron at a charge of −4 is bound hardly more deeply, if at all, than one that traps itself in the perfect crystal, which gains 0.60 eV with its self-interaction avoided. So it may belong or pass to the host, and that charge may not be stable. HSE06 often makes so wide a gap too narrow, by a few tenths of an eV or, in the widest, by over 2 eV, so levels may lie further from one edge or both than is given, and one just inside the true gap may be missed."]}, "run_times": {"this_property": ["Our DFT code, r²SCAN single point (12 atoms, 96 k-points): 4 s on 4 vCPUs (Intel Xeon 6975P-C).", "Our DFT code, HSE06 single point with band energies (12 atoms, 48 k-points, bands at 6 k-points): 32 s on 16 vCPUs (AMD EPYC).", "Our DFT code, r²SCAN single point with band energies (12 atoms, 216 k-points, bands at 4 k-points): 13 s on 4 vCPUs (Intel Xeon).", "Our DFT code, r²SCAN DFPT Γ-point phonons, permittivity and Born charges with their ground state (12 atoms, 96 k-points, further k-points of its own for the field's response): 46 s on 4 vCPUs (Intel Xeon 6975P-C).", "pydefect, finite-size charge corrections, 35 runs: 2 to 4 s each on 4 vCPUs, summing to 85 s.", "Its runs, timed or not, include those on the perfect crystal, and the semilocal search for the defect's structures."]}}